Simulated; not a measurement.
{"formula": "ZnInGaO4", "space_group": "R3m", "property": "point defect", "of": {"defect": "Na on In's site"}, "method": {"name": "r²SCAN supercell at one k-point, searched from several starting structures in PBEsol, corrected for its size, and set against HSE06's band edges, with the energies of the states that are stable or nearly so from a larger supercell of 175 atoms", "program": "VASP 6.6.1, with our DFT code for the band edges and the permittivity, and pydefect 0.10.1 for the correction", "known_error": "This sort of defect wasn't checked systematically, but donors' levels deeper than 0.1 eV were 0.4 eV from measured ones on average, and anion vacancies' 0.6 eV, and localised holes were up to 0.8 eV too deep; formation energies were 0.5 eV off for Schottky and Frenkel pairs, nearly all in halides, and a like calculation of neutral oxygen vacancies was 0.8 eV off; those tests had no larger supercell."}, "notes": ["Charges from 0 to −2 were calculated, in a supercell of 63 atoms whose images lie 9.9 Å apart. There, at one mean-value k-point, away from Γ, VASP relaxed 16 defect structures with PBEsol, and then, with r²SCAN, the best at each charge that the defect held. A relaxation stops, often at its first step in the second functional, once it is predicted to gain under 4 meV more in the first or 8 meV in the second, and that gain is counted. One that runs out of steps may have up to 50 meV left. The size correction (after Kumagai and Oba) uses a static permittivity of 9.4 to 13.0 by axis.", "O₂ is taken as no richer than at 1000 K and 1 bar, and all else is at 0 K.", "This Na has no valence electron left to give once the defect's charge is −2, so at 0 the further holes are on the host's atoms. Only the nearest neighbours are listed, so longer bonds may be left out. HSE06 often makes so wide a gap too narrow, by a few tenths of an eV or, in the widest, by over 2 eV, so levels may lie further from one edge or both than is given, and one just inside the true gap may be missed. The edges' error also passes into the formation energies of charged states, and of those with a shallow or localised carrier.", "The remaining notes are on the crystal's structure and ground state.", "The gap of an oxide of Zn, Cd, In or tetravalent Sn in r²SCAN is often half the real one."], "caution": "Some of these results are doubtful; see the notes after them.", "values": {"host_band_gap_eV": 3.01, "stable_charges": [0, -1, -2], "further_charges_may_be_stable": true, "transition_levels": [{"charges": "0/-1", "above_valence_band_eV": null, "below_conduction_band_eV": null}, {"charges": "-1/-2", "above_valence_band_eV": 1.11, "below_conduction_band_eV": 1.9, "kind": "hole localised at the defect"}], "formation_energy_with_fermi_level_at_valence_band_top_eV": {"0": 4.6, "-1": 4.91, "-2": 6.01}, "formation_energy_with_fermi_level_in_mid_gap_eV": 3.01, "growth_for_these_energies": {"favours_the_defect": "most", "chemical_potentials_from_elements_at_0_K_eV": {"Na": -2.34, "In": -2.98}, "in_equilibrium_with": ["the phases into which the crystal would decompose, in its place", "O₂ gas at 1000 K and 1 bar", "solid In₂O₃ from the Materials Project", "solid NaInO₂ from the Materials Project"]}, "unpaired_electrons": {"0": 0, "-1": 1, "-2": 0}, "capture_of_a_carrier": {"charge_before": -1, "captures": "electron", "zero_phonon_line_eV": 1.9, "relaxation_energy_eV": 0.8, "mean_phonon_energy_meV": 56, "huang_rhys_factor": 14.2, "classical_barrier_to_nonradiative_capture_eV": 0.38, "emission_peak_if_radiative_eV": 1.1, "emission_width_at_300_K_eV": 0.56}}, "structure": {"cell": {"a": 3.311, "c": 25.764}, "sites": [["Zn", "3a", 0, 0, 0], ["In", "3a", 0, 0, 0.2157], ["Ga", "3a", 0, 0, 0.4316], ["O", "3a", 0, 0, 0.0977], ["O", "3a", 0, 0, 0.3553], ["O", "3a", 0, 0, 0.5074], ["O", "3a", 0, 0, 0.9235]], "relaxed_in": "r²SCAN", "starting_structure": "a calculated one from the Materials Project"}, "ground_state": {"method": "r²SCAN", "program": "our DFT code", "energy_above_hull_meV_per_atom": 22, "magnetic_order": "none"}, "notes_on_the_results": {"notes": ["Aligned by the mean electrostatic potential, HSE06's valence-band top lies 0.96 eV below r²SCAN's, and its conduction-band bottom 0.29 eV above r²SCAN's, whose gap is 1.76 eV with the supercell's settings. Unless it is said below, a deep level stays put while those edges move, so its depth changes by that edge's shift.", "With r²SCAN, VASP also relaxed the states that are stable or nearly so in a larger supercell, of 175 atoms whose images lie 12.8 Å apart, and corrected them likewise. That changed their energies by −0.14 eV at 0, +0.05 eV at −1 with the hole trapped and 0.00 eV at −2. The results include those changes, while the structures, the relaxation that follows a capture and any other state's energy are the first cell's. Counting from the valence-band top, the first cell alone gave (0/−1) unsettled at 0.11 eV; (−1/−2) at 1.17 eV.", "The level (0/−1) isn't settled, since if the localised hole comes out too deep, it comes out too near the valence band. The crossing (0/−2) doesn't depend on that, and lies 0.71 eV above the valence-band top. At the level (−1/−2) the hole is localised on and around one O (one with 2 In, 1 Na and 1 Zn neighbours). Its energy is taken from the orbital that it empties, in the distorted cell with that orbital filled, since r²SCAN would spread it out, and moves with the valence-band top from r²SCAN to HSE06.", "At a charge of −2, it has 6 O at 2.33 Å, where In had 6 O at 2.19 Å. At a charge of 0, it has 6 O at 2.18 to 2.40 Å, where In had 6 O at 2.19 Å, and lies 0.3 Å off the site, and 2 O atoms have moved 1.0 Å off their sites, and two O have formed a bond of 1.53 Å. At a charge of −1 the defect has the localised hole. 34% of its orbital is on one O, with 26% on one Zn and 23% in all on three more O nearby. The first O's bond to Zn, of 1.92 Å, hardly changes, its 2 bonds to In, of 2.11 Å, lengthen by 0.11 Å, and its bond to Na, of 2.33 Å, lengthens by 0.08 Å.", "These energies put the crystal 22 meV per atom above its competing phases of other formulas, which is within the functional's error, so it is taken as level with them, which narrows the chemical potentials' range or fixes them.", "At a charge of −1 the defect can capture an electron from the conduction-band bottom, which frees 1.90 eV. The atoms then move, by 1.8 amu^½ Å in mass-weighted distance, and give 0.80 eV to phonons, so the emission peaks at 1.10 eV. Of that relaxation, 0.38 eV is the correction for the cell's size, mostly for the ions' polarisation beyond it. The motion and its forces are only those within the cell. By the forces that set off that motion, the phonons' mean energy is 56 meV, and so the Huang–Rhys factor is 14. That makes the band 0.50 eV wide at half its height in the cold, and 0.56 eV at 300 K. The two states' parabolas cross 0.38 eV up, which is the classical barrier to capture without light. Any error in HSE06's gap passes into these energies. Stiff modes rule the phonons' mean energy, so the Huang–Rhys factor is a lower bound. In our tests in GaN, this method's emission peaks were 0.15 to 0.9 eV too low.", "No run was made at a positive charge, since the search stops where PBEsol shows no level of the defect's own for more holes, so such a state isn't ruled out.", "By this method a hole also traps itself in the perfect crystal, by perhaps 0.25 eV, so no more than the rest of its depth binds it to the defect.", "These numbers aren't settled, and are only for information. Counted from the valence-band top, the runs put the level (0/−1) at 0.31 eV.", "The functionals r²SCAN and HSE06 agree that this defect can turn negative (an acceptor level), and that it is stable at a charge of 0, −1 and −2. A level counts here however deep it is, and needn't dope the crystal. Further charges may be stable in each. The one level that can be compared is (−1/−2): r²SCAN and HSE06 put it 37% and 30% of the way up their gaps, and differ by 7% of the gap. Levels that aren't settled in r²SCAN are left out of this comparison, and the functionals may differ more on those. These results aren't independent: the hybrid starts from r²SCAN's structures and spins and tries no other charge, and r²SCAN takes HSE06's band edges. The defect wasn't calculated in DD-RSH-CAM.", "Across a series of dopants on In's site in this crystal, r²SCAN, HSE06 and DD-RSH-CAM only partly agree on the trend of the levels that all three give as values. Among 10 dopants, 23 pairs of those levels have the same charges and lie at least 5% of the gap apart in some functional, and all three put 18 of these pairs in the same order. That leaves out any level that one of them doesn't settle, on which they may agree less. On whether a dopant can turn positive, negative, both or neither anywhere in the gap, they agree for 10 of the 11 whose stable charges all three give."]}, "run_times": {"this_property": ["Our DFT code, r²SCAN single point (7 atoms, 121 k-points): 4 s on 4 vCPUs (AMD EPYC).", "Our DFT code, HSE06 single point with band energies (7 atoms, 121 k-points, bands at 3 k-points): 31 s on 16 vCPUs (AMD EPYC).", "Our DFT code, r²SCAN single point with band energies (7 atoms, 432 k-points, bands at 4 k-points): 5 s on 4 vCPUs (AMD EPYC).", "Our DFT code, r²SCAN DFPT Γ-point phonons, permittivity and Born charges with their ground state (7 atoms, 256 k-points, further k-points of its own for the field's response): 15 s on 16 vCPUs (AMD EPYC).", "pydefect, finite-size charge corrections, 18 runs: 2 to 5 s each on 4 vCPUs (AMD EPYC), summing to 53 s.", "Its runs, timed or not, include those on the perfect crystal, and any on an element, but not those behind its hull of competing phases."]}}